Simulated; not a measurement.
{"material": "amorphous Ti₈₈Zr₁₂ oxide", "nominal_atomic_percent": {"O": 66.67, "Ti": 29.33, "Zr": 4.0}, "how_its_cells_were_made": "The learned potential PET-MAD-S 1.6 cooled 6 melts of about 99 atoms (starting temperature 2800 to 3000 K) at 62 to 67 K/ps, with its pressure corrected to DFT's, to 45% of their starting temperature, and then to 300 K in a few ps. VASP, in r²SCAN+rVV10 without spin, then relaxed each glass's atoms and volume at 0 K. Springs kept the hot anions from pairing. So fast a quench leaves more disorder than a real glass has, and the composition may really crystallise or unmix.", "cell": "Number 4 of 6. One cell's values scatter about the glass's.", "atoms_in_the_cell": {"O": 66, "Ti": 29, "Zr": 4}, "structure": {"method": "A learned potential's quench, last relaxed in r²SCAN+rVV10 by our DFT code.", "cubic_cell_side_angstrom": 10.518, "positions_angstrom": {"O": [[5.05, 9.97, 2.99], [8.29, 8.05, 7.07], [10.15, 2.07, 6.73], [2.09, 9.76, 5.64], [8.44, 3.02, 1.32], [0.87, 4.7, 7.78], [10.19, 7.99, 3.77], [5.39, 2.34, 8.19], [2.52, 2.75, 6.95], [4.55, 9.67, 6.11], [5.95, 2.82, 3.01], [10.09, 0.46, 3.89], [7.49, 1.07, 10.31], [7.46, 2.7, 5.96], [5.68, 5.33, 7.8], [0.52, 7.07, 6.02], [1.21, 8.73, 0.49], [2.14, 0.91, 1.3], [3.35, 3.53, 3.05], [1.42, 8.59, 7.94], [10.2, 2.74, 9.87], [8.47, 9.12, 2.3], [8.85, 8.8, 9.93], [6.78, 7.77, 3.43], [7.63, 6.51, 1.18], [0.23, 0.16, 9.09], [6.5, 9.24, 0.65], [10.0, 7.11, 1.44], [6.32, 7.9, 8.47], [0.49, 2.66, 2.09], [2.27, 4.64, 1.07], [1.47, 6.1, 3.34], [7.9, 5.04, 6.61], [8.84, 2.67, 4.04], [2.14, 6.36, 9.45], [6.52, 4.97, 4.4], [9.83, 0.55, 1.06], [7.83, 5.8, 9.31], [4.98, 5.61, 2.1], [4.95, 3.32, 5.91], [7.25, 10.16, 4.96], [5.76, 10.27, 8.6], [3.78, 8.3, 8.67], [4.87, 6.7, 10.17], [9.98, 5.07, 10.41], [3.04, 6.35, 7.03], [8.85, 5.83, 3.82], [10.22, 4.54, 5.35], [3.12, 0.47, 8.26], [3.24, 0.83, 3.53], [4.02, 5.47, 4.38], [4.93, 1.48, 0.84], [2.11, 2.37, 9.72], [6.44, 3.93, 0.31], [7.93, 0.3, 7.42], [10.16, 7.07, 8.7], [2.77, 7.15, 1.51], [1.85, 9.17, 3.24], [3.49, 4.27, 8.97], [1.36, 2.59, 4.66], [7.73, 3.08, 8.56], [10.0, 9.87, 6.15], [3.89, 9.37, 0.41], [7.49, 0.8, 2.3], [6.09, 7.3, 6.02], [4.09, 7.94, 4.13]], "Ti": [[1.14, 7.84, 2.18], [2.67, 7.98, 10.35], [3.57, 9.62, 4.41], [8.26, 4.26, 4.91], [5.46, 6.74, 4.43], [3.01, 9.51, 7.38], [8.24, 10.02, 0.66], [6.83, 9.74, 3.21], [3.42, 2.35, 8.37], [3.08, 5.41, 2.45], [8.48, 7.27, 2.66], [6.95, 1.31, 8.65], [0.09, 6.17, 4.54], [9.46, 1.88, 2.43], [0.7, 1.19, 10.42], [6.49, 2.31, 1.44], [8.65, 3.74, 10.09], [9.19, 6.79, 10.23], [7.36, 6.5, 7.6], [4.03, 5.94, 8.51], [2.07, 2.22, 3.07], [6.04, 5.67, 0.66], [6.31, 3.66, 7.12], [1.31, 6.54, 7.61], [0.84, 3.26, 6.31], [4.95, 3.86, 4.22], [0.44, 9.54, 4.61], [5.43, 8.85, 9.77], [3.84, 0.3, 1.61]], "Zr": [[1.38, 4.28, 9.84], [9.95, 9.08, 8.08], [6.51, 9.25, 6.84], [8.82, 1.11, 5.57]]}}, "density": {"method": "The volume that VASP's r²SCAN+rVV10 gave after the learned potential's quench.", "known_error": "It was 4% from the measured density (root mean square) in 45 oxide glasses and dense films.", "g_per_cm3": 4.01}, "thermal_conductivity": {"method": "Calculated by the harmonic theory of Allen and Feldman, in r²SCAN+rVV10 without spin, by our plane-wave PAW DFT code. That relaxed the cell's atoms again at its volume, to 0.003 eV/Å, and found its force constants by perturbation theory, at 500 eV and Γ. They were interpolated to 4×4×4 wavevectors, with the long-ranged forces of the Born charges. A mode's diffusivity sums its couplings to the others by the heat flux, and we gave that sum's delta function a Gaussian's standard deviation of 1.2 meV, which is four spacings of the lower half of the modes. The modes have Bose–Einstein statistics, and the structure is frozen at every temperature. Anharmonicity, the long free paths of sound waves, any electrons' heat and a film's interfaces are left out.", "known_error": "It usually reads low, and it failed its check on films. For about 55 bulk oxide glasses at room temperature, it gave a median 0.8 of the measured value, and 0.65 to 1.1 for eight in ten. About a quarter of those were measured as diffusivities, which we multiplied by our own heat capacities. For 19 oxide and nitride films the median was 0.8 too, but that range was 0.5 to 1.6, and it predicted the changes between one laboratory's films no better than assuming none. In–Zn and In–Ga–Zn oxides read 0.45 to 0.75, and no oxide of Hf or Zr could be checked. Other temperatures are nearly unchecked, and the cold values can be much lower still, as Si₃N₄'s was at 100 K.", "at_300_k_w_per_m_k": 1.2, "along_x_y_and_z_at_300_k_w_per_m_k": [1.21, 1.19, 1.19], "by_temperature_w_per_m_k": {"100 K": 0.514, "150 K": 0.773, "200 K": 0.963, "250 K": 1.1, "300 K": 1.2, "400 K": 1.32, "500 K": 1.39, "600 K": 1.44}}, "dielectric_response": {"method": "Perturbation theory in r²SCAN+rVV10 by our DFT code, on a shifted 2×2×2 mesh, with the ions' part from the harmonic modes at Γ. One soft mode can dominate that part in a cell.", "known_error": "These weren't themselves checked against measurements. In 356 oxide cells both constants were a median 2% above those of a method in VASP, whose static constant erred by about 25% against measured oxides. That one was 1.6 to 1.8 times too high for five of nine films with much La or Zr, and only 0.4 to 0.6 of the four highest measured constants, those of Nb₂O₅, SrTa₂O₆, LaLuO₃ and a bismuth borate.", "electronic_dielectric_constant": 5.35, "static_dielectric_constant": 25.8, "mean_born_charges_e": {"O": -2.68, "Ti": 5.33, "Zr": 5.58}}, "run_times": ["r²SCAN+rVV10 relaxation, perturbation theory with a field and Allen–Feldman sums in our DFT code (99 atoms): 516 s on 16 vCPUs (AMD EPYC)."]}